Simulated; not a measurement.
{"formula": "BaSnO3", "space_group": "Pm-3m", "property": "point defect", "of": {"defect": "K on Ba's site"}, "method": {"name": "HSE06 supercell at one k-point, with the atoms relaxed from where r²SCAN left them after a search in PBEsol, and corrected for its size, with r²SCAN's changes of energy in a larger supercell of 130 atoms", "program": "VASP 6.6.1, with our DFT code for the band gap and the permittivities, and pydefect 0.10.1 for the correction", "known_error": "Only two deep acceptors' levels were checked, which were 0.06 and 0.13 eV deeper than measured; it binds localised holes less deeply than our study in r²SCAN, by up to 2 eV in the widest gaps; those tests had no larger supercell and no relaxation in the hybrid."}, "notes": ["Charges from +1 to −1 were calculated, in a supercell of 60 atoms whose images lie 10.1 Å apart. There, at one mean-value k-point, away from Γ, VASP relaxed eight defect structures with PBEsol, and then, with r²SCAN, the best at each charge that the defect held. A relaxation stops, often at its first step in the second functional, once it is predicted to gain under 4 meV more in the first or 8 meV in the second, and that gain is counted. One that runs out of steps may have up to 50 meV left. The size correction (after Kumagai and Oba) uses a static permittivity of 18.3.", "Only the nearest neighbours are listed, so longer bonds may be left out.", "The remaining notes are on the crystal's structure and ground state.", "The gap of an oxide of Zn, Cd, In or tetravalent Sn in r²SCAN is often half the real one."], "caution": "Some of these results are doubtful; see the notes after them.", "structure": {"cell": {"a": 4.131}, "sites": [["Ba", "1a", 0, 0, 0], ["Sn", "1b", 0.5, 0.5, 0.5], ["O", "3c", 0, 0.5, 0.5]], "relaxed_in": "r²SCAN", "starting_structure": "a measured one from the Crystallography Open Database"}, "values": {"host_band_gap_eV": 2.51, "stable_charges": [0, -1], "further_charges_may_be_stable": true, "transition_levels": [{"charges": "0/-1", "above_valence_band_eV": null, "below_conduction_band_eV": null}]}, "ground_state": {"method": "r²SCAN", "program": "our DFT code", "energy_above_hull_meV_per_atom": 0, "magnetic_order": "none"}, "notes_on_the_results": {"notes": ["VASP then relaxed the perfect cell and three of the defect's structures in HSE06, on the same lattice. The perfect cell's atoms hardly moved. The valence-band top is the perfect cell's highest level, moved by r²SCAN's step from its k-point to the true top, and the gap of 2.5 eV is HSE06's by our DFT code. These values leave out spin–orbit coupling, which hardly changes the ground state's gap.", "With r²SCAN, VASP also relaxed the states that are stable or nearly so in a larger supercell, of 130 atoms whose images lie 13.1 Å apart, and corrected them likewise. That changed their energies by −0.01 eV at 0 and −0.01 eV at −1. HSE06 wasn't run in that cell, and its energies at those charges are given the same changes.", "As the Fermi level rises through the gap, the defect's charge goes from 0 to −1. (0/−1) isn't settled: at a charge of 0, the study in r²SCAN, with self-interaction taken out, traps its hole, and the hybrid binds it less than that study does, and by under 0.6 eV if at all, starting from a structure from that study. Whatever that state's energy, the charges +1 and −1 cross 0.04 eV above the valence-band top and 2.47 eV below the conduction-band bottom, so the acceptor level is at least that deep. It isn't known whether the defect can turn positive.", "Counting from the valence-band top, the study from r²SCAN's energies, in the same gap, has (0/−1) at 0.52 eV. That study's energy at a charge of 0 isn't plain r²SCAN's, whose self-interaction tends to spread a carrier. The trapped hole's energy is taken from its orbital, as calculated in the same structure without that carrier.", "At a charge of −1, it has 12 O at 2.98 Å and 8 Sn at 3.56 Å, where Ba had 12 O at 2.92 Å and 8 Sn at 3.58 Å.", "At a charge of +1 it can rearrange, but the best such structure that was found misses being stable by 0.15 eV where it comes nearest: it has 11 O at 2.63 to 3.09 Å, where Ba had 12 O at 2.92 Å (of which 1 O is now 3.23 Å away), and 2 O atoms have moved 0.6 to 0.8 Å off their sites.", "The defect's own relaxation in HSE06 gained 0.05 eV at +1 and 0.00 eV at −1. With self-interaction taken out, the study in r²SCAN traps a hole 0.52 eV from the valence-band top, at a charge of 0. Methods can differ by half an eV or more on such a carrier, even on one structure.", "These further numbers aren't settled. A state at a charge of 0 isn't counted, since a carrier is bound less than in r²SCAN with its self-interaction taken out. If it is counted, then by HSE06's own states, at +1, 0 and −1, (0/−1) lies 0.22 eV above the valence-band top.", "No starting structure put a second hole into the first one's distortion, so a state with two may lie lower than any here, which would deepen its level or add one.", "HSE06 often makes so wide a gap too narrow, by a few tenths of an eV or, in the widest, by over 2 eV, so levels may lie further from one edge or both than is given, and one just inside the true gap may be missed."]}, "run_times": {"this_property": ["Our DFT code, r²SCAN single point (5 atoms, 128 k-points): 4 s on 4 vCPUs (AMD EPYC).", "Our DFT code, HSE06 single point (5 atoms, 128 k-points): 8 s on 16 vCPUs (AMD EPYC).", "Our DFT code, r²SCAN single point with band energies (5 atoms, 256 k-points, bands at 4 k-points): 4 s on 4 vCPUs (AMD EPYC).", "Our DFT code, r²SCAN DFPT Γ-point phonons, permittivity and Born charges with their ground state (5 atoms, 256 k-points, further k-points of its own for the field's response): 19 s on 4 vCPUs (AMD EPYC).", "pydefect, finite-size charge corrections, 15 runs: 2 to 4 s each on 4 vCPUs, summing to 40 s.", "Its runs, timed or not, include those on the perfect crystal, and the semilocal search for the defect's structures."]}}